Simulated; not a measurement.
{"formula": "SrOsO3", "space_group": "Pnma", "property": "plasma frequency and Fermi velocity", "method": {"name": "r²SCAN", "program": "The DFT code and BoltzTraP2 26.3.1", "known_error": "In our tests on 28 metals, its plasma frequencies missed the measured ones by 13% in the median and were mostly too high, most of all in the magnets Fe and FeSn, at 1.7 and 2.6 times the measured."}, "notes": ["BoltzTraP2 interpolated the bands from 2556 irreducible k-points. The sums over the Fermi surface are at 300 K, without spin–orbit coupling. The plasma frequency is Drude's, unscreened. All electrons are taken to have one mean free path λ, which isn't calculated. Correlations that make electrons heavier are left out.", "These are the figures of the magnetic order that is given, and can change much with that order.", "The remaining notes are on the crystal's structure and ground state.", "A real form can lie above another if it is made at high pressure or temperature. DFT can also misrank two forms, as r²SCAN puts rutile above anatase, and hcp Co above bcc.", "Without a U, r²SCAN can turn an insulating oxide or halide with moments into a metal.", "The magnetic orders were compared without spin–orbit coupling, which is strong on Os, and can change which is lowest.", "r²SCAN can give a metal moments that are too large, or that the real one lacks, and can choose the wrong order."], "caution": "The crystal's structure or ground state is in some doubt; see the notes after the results.", "values": {"plasma_frequency_eV": 3.11, "rms_fermi_velocity_1e5_m_per_s": 4.67, "resistivity_times_mean_free_path_1e-16_ohm_m2": 24.7, "lowest_plasma_frequency_eV": 3.05, "highest_plasma_frequency_eV": 3.2, "resistivity_times_mean_free_path_along_best_axis_1e-16_ohm_m2": 23.8, "resistivity_times_mean_free_path_along_worst_axis_1e-16_ohm_m2": 25.7, "spin_polarisation_of_current_percent": -99}, "structure": {"cell": {"a": 5.563, "b": 7.905, "c": 5.608}, "sites": [["Sr", "4c", 0.0263, 0.25, 0.4964], ["Os", "4a", 0, 0, 0], ["O", "4c", 0.4957, 0.25, 0.5606], ["O", "8d", 0.2176, 0.5312, 0.7179]], "relaxed_in": "r²SCAN", "starting_structure": "a calculated one from the Materials Project"}, "ground_state": {"method": "r²SCAN", "program": "dft", "energy_above_hull_meV_per_atom": 70, "magnetic_order": "ferromagnetic"}, "notes_on_the_results": {"notes": ["The plasma frequency is 3.20 eV along b, 3.08 along a and 3.05 along c, with a root mean square of 3.11.", "The resistivity times λ is 23.8 × 10⁻¹⁶ Ω m² along b, 24.8 along a and 25.7 along c, with a harmonic mean of 24.7.", "The mean plasma frequency is 0.17 eV for the majority spin and 3.11 eV for the minority spin, which add in squares. In these sums the two spins have 0.01 and 0.20 states per eV and atom, with root-mean-square velocities of 1.22 and 4.77 × 10⁵ m/s. With one relaxation time, the current's spin polarisation is 99%, in favour of the minority spin.", "The remaining notes are on the crystal's structure and ground state.", "Another structure of this formula, one from Alexandria in space group C2/m, lies 68 meV per atom below the crystal.", "Spin–orbit coupling takes the ground state's density of states at the Fermi level from 0.22 to 0.30 per eV per atom.", "By the formula's charges, its Os has four 5d electrons, and in an octahedron spin–orbit coupling usually leaves such an ion with no moment (J = 0). So the real crystal may well have no moments on Os, and no order of them. In our tests K₂OsBr₆ and Ba₂YIrO₆ kept their moments even with the coupling, though both are really non-magnetic (Warzanowski et al., doi:10.1103/PhysRevB.108.125120, 2023; and Hammerath et al., arXiv:1707.06027, 2017)."]}, "run_times": {"this_property": ["r²SCAN single point with band energies, 15 runs (20 atoms, 448 k-points, spin-polarised): from 34 s (bands at 64 k-points) to 96 s (bands at 320 k-points) on 16 vCPUs (AMD EPYC), summing to 15 min.", "BoltzTraP2, band interpolation and Boltzmann transport, 5 runs (20 atoms): from 5 s (15 bands, 64 irreducible k-points) to 45 s (16 bands, 2,556 irreducible k-points) on 4 vCPUs (AMD EPYC), summing to 74 s.", "Together these used 4.0 vCPU-hours."]}}